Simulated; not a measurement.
{"formula": "WB4", "space_group": "P6_3/mmc", "property": "plasma frequency and Fermi velocity", "method": {"name": "r²SCAN", "program": "The DFT code and BoltzTraP2 26.3.1", "known_error": "In our tests on 28 metals, its plasma frequencies missed the measured ones by 13% in the median and were mostly too high, most of all in the magnets Fe and FeSn, at 1.7 and 2.6 times the measured."}, "notes": ["BoltzTraP2 interpolated the bands from 1288 irreducible k-points. The sums over the Fermi surface are at 300 K, without spin–orbit coupling. The plasma frequency is Drude's, unscreened. All electrons are taken to have one mean free path λ, which isn't calculated. Correlations that make electrons heavier are left out."], "caution": "The crystal's structure or ground state is in some doubt; see the notes after the results.", "structure": {"cell": {"a": 2.951, "c": 10.953}, "sites": [["W", "2c", "1/3", "2/3", 0.25], ["B", "4f", "1/3", "2/3", 0.0458], ["B", "4f", "1/3", "2/3", 0.6112]], "relaxed_in": "r²SCAN", "starting_structure": "a calculated one from the Open Quantum Materials Database"}, "values": {"plasma_frequency_eV": 3.33, "rms_fermi_velocity_1e5_m_per_s": 6.06, "resistivity_times_mean_free_path_1e-16_ohm_m2": 30.0, "lowest_plasma_frequency_eV": 2.25, "highest_plasma_frequency_eV": 4.81, "resistivity_times_mean_free_path_along_best_axis_1e-16_ohm_m2": 14.6, "resistivity_times_mean_free_path_along_worst_axis_1e-16_ohm_m2": 63.1}, "ground_state": {"method": "r²SCAN", "program": "dft", "energy_above_hull_meV_per_atom": 8, "magnetic_order": "none"}, "notes_on_the_results": {"notes": ["The plasma frequency is 2.25 eV in the ab plane and 4.81 along c, with a root mean square of 3.33. On their own k-mesh, these sums have 0.095 states per eV and atom at the Fermi level.", "The resistivity times λ is 63.1 × 10⁻¹⁶ Ω m² in the ab plane and 14.6 along c, with a harmonic mean of 30.0.", "The remaining notes are on the crystal's structure and ground state.", "Learned potentials relaxed some other structures of this formula and put them higher, and DFT didn't calculate them, so one may still be lower."]}, "run_times": {"this_property": ["r²SCAN single point with band energies, 2 runs (10 atoms, 676 k-points): 8 s (bands at 90 k-points) and 8 s (bands at 208 k-points) on 4 vCPUs (AMD EPYC).", "r²SCAN single point with band energies, 5 runs (10 atoms, 676 k-points): from 6 s (bands at 320 k-points) to 10 s (bands at 1,288 k-points) on 16 vCPUs (AMD EPYC), summing to 37 s.", "BoltzTraP2, band interpolation and Boltzmann transport, 4 runs (10 atoms, 5 bands): from 9 s (90 irreducible k-points) to 23 s (1,288 irreducible k-points) on 4 vCPUs (AMD EPYC), summing to 55 s.", "Together these used 15 vCPU-minutes."]}}